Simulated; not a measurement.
{"material": "amorphous SiO₂/largely crystalline HfO₂ with an oxide layer of 75% Tc and 25% Ge", "family": "dipole layers between amorphous silica and largely crystalline hafnia", "design": {"dopant": "Ge", "codopant": "Tc", "share": 75}, "added_cations_1e14_per_cm2": {"Ge": 1.81, "Tc": 5.44}, "method": "Learned potentials made this structure. NEP89 quenched the two films, and PET-MAD relaxed them, and then, with every mass set to 25 u, melted the middle of the stack at 5000 K, held it at 3200 K for 4.5 ps, cooled it to 1400 K in 9 ps and then to 100 K, and relaxed it. r²SCAN at 500 eV (PAW, Γ point, dipole correction) then relaxed it for up to 12 steps, towards 0.12 eV/Å. Atoms tagged 0 stayed where the potentials put them, and those tagged 2 moved as one body. The undoped stacks' and crystalline oxides' values were calculated beforehand in the DFT code, with the same PAW files. A threshold shift is the vacuum step of a blank, which is the same stack with a layer of HfO₂, less this stack's. In trials with Tc alone, no chain of bonds joined the silica to the hafnia in 8 of 11 cells. The shift of such a cell is that of two separate faces with the oxide between them, and not of a bonded gate stack.", "check_against_measurements": "This method missed its check: for six elements, differences between mean shifts were 0.32 V off, where 0.25 was allowed and predicting no change gives 0.44. That supports a large change's direction, and not its size. The other quantities are unchecked. No measured shift was compared for Ge. No measured shift was compared for Tc.", "limits": "There is no silicon channel, gate metal or fixed charge, and the layer was put at the interface by hand. The potentials have no explicit long-range electrostatics. PET-MAD's energies favour large dipoles more than r²SCAN's do, so it probably exaggerates differences between layers. The slab's free faces can set its gap. The melt's height is fixed by an assumed volume for each oxide, which the added thickness mostly repeats.", "note": "This is one small glass. Its step scatters from glass to glass by 0.6 to 1.2 V, depending on the layer, so only the mean of many is a prediction. A state's shares are as the DFT code divides it among the atoms, and another division would give other shares.", "zero_of_the_shifts": "The blank only adds HfO₂ to HfO₂, which should shift nothing, yet its vacuum step lies 0.26 ± 0.05 V from that of the stack with no layer, for an unknown cause. So the zero of these shifts is unsure by about that much, and those from the blank were mostly more negative than the measured ones.", "left_out_of_the_mean_because": "the gap was under 0.2 eV", "r2SCAN": {"vacuum_step_hafnia_less_silica_eV": -2.752, "slab_gap_eV": 0.048, "highest_filled_state_shares": {"Si": 0.03, "O": 0.95, "Hf": 0.0, "Tc": 0.01, "Ge": 0.01}, "lowest_empty_state_shares": {"Si": 0.0, "O": 0.47, "Hf": 0.03, "Tc": 0.49, "Ge": 0.0}, "threshold_shift_V": 1.36, "largest_force_left_eV_per_angstrom": 1.479, "dopants": {"Ge": {"effective_coordination_number": 4.32, "oxygen_bond_angstrom": 1.782, "share_of_its_oxygens_on_Si": 0.33, "share_of_its_oxygens_on_Hf": 0.56}, "Tc": {"effective_coordination_number": 3.97, "oxygen_bond_angstrom": 1.733, "share_of_its_oxygens_on_Si": 0.04, "share_of_its_oxygens_on_Hf": 0.4}}, "Si_O_Si_bridges": 47, "oxygens_on_one_Si": 3, "O_O_bonds": 0}, "structure_from_the_learned_potentials": {"cell_angstrom": [10.5, 10.5, 32.0], "elements": "Si O O O O O O O O O Si Si O Si O O O O O Si O O Si Si Si O O Si O O O O O Si Si Si Si O O O Si O Si O O Si O Si O O O O O O O Si Si O O Si O Si Si O O Si O O O O O Si Hf Hf O Hf Hf O O O Hf O Hf O O O O O O O O O O O Hf Hf O O O O O O O O O O O Hf O O O Hf O Hf Hf O Hf O O Hf O Hf Hf O O Hf O O Hf O O Hf Hf O Hf O O O Hf O Hf O O Hf O O Tc Tc O O O Tc O O O Tc O O O Ge Tc O O O O O O Ge O O O O O Tc O O O", "tags": "010010000000111110100001100110100011110101010110101010110010011000011110111212122212222222211122112221121221121212111212122211122111212111121221111111111111111111111111111111111", "positions_angstrom": [[1.001, 0.464, 6.497], [0.628, 7.864, 12.268], [0.733, 9.462, 5.87], [10.414, 1.648, 6.155], [2.849, 3.208, 14.864], [9.079, 9.995, 8.834], [3.467, 5.588, 7.709], [7.79, 6.24, 5.509], [2.524, 7.428, 5.884], [0.857, 7.606, 7.822], [3.625, 1.691, 6.961], [9.263, 5.832, 6.092], [9.467, 2.162, 12.442], [4.363, 9.558, 12.031], [7.649, 0.875, 13.139], [5.792, 4.506, 10.983], [7.317, 6.535, 11.825], [1.061, 4.887, 8.058], [0.809, 0.182, 12.448], [0.24, 6.236, 8.452], [2.949, 3.075, 7.447], [9.174, 3.035, 8.188], [0.988, 7.881, 6.219], [7.31, 4.981, 11.36], [2.361, 3.978, 11.456], [4.939, 6.402, 5.561], [7.831, 2.153, 6.131], [0.269, 1.591, 11.781], [0.166, 6.386, 10.064], [4.55, 7.909, 7.641], [4.827, 2.157, 10.148], [6.599, 3.22, 8.188], [0.977, 0.293, 8.103], [2.572, 4.368, 8.321], [7.833, 2.31, 12.182], [0.055, 10.443, 9.352], [0.52, 6.376, 11.651], [7.464, 8.964, 10.676], [10.41, 6.859, 5.499], [5.422, 8.345, 12.282], [3.802, 6.824, 6.676], [7.748, 2.344, 10.465], [9.294, 2.764, 6.565], [8.095, 4.817, 9.919], [5.089, 1.95, 6.293], [6.484, 7.773, 11.215], [2.727, 4.09, 9.877], [7.906, 3.385, 9.166], [1.354, 2.785, 11.789], [3.947, 0.714, 8.194], [8.478, 8.562, 14.777], [9.305, 6.053, 7.716], [10.454, 1.275, 10.227], [6.349, 5.993, 7.671], [1.835, 5.448, 11.896], [5.082, 3.126, 11.429], [7.565, 9.588, 9.165], [6.233, 4.165, 5.734], [2.844, 9.05, 12.092], [6.339, 5.727, 6.064], [6.504, 0.295, 8.939], [4.994, 0.712, 9.442], [1.281, 9.269, 11.784], [2.498, 0.951, 6.049], [7.126, 8.416, 8.146], [6.422, 2.822, 6.602], [9.533, 4.225, 5.839], [9.861, 5.66, 12.541], [5.641, 7.205, 9.944], [3.728, 3.562, 12.183], [0.853, 9.335, 10.217], [5.906, 7.376, 8.376], [1.911, 2.755, 22.423], [5.137, 2.947, 22.08], [1.407, 6.734, 21.484], [8.766, 6.984, 26.072], [5.237, 8.433, 22.369], [1.762, 8.238, 24.488], [6.986, 9.53, 22.815], [1.765, 0.264, 24.683], [3.514, 9.65, 24.972], [5.264, 8.238, 24.49], [7.274, 5.461, 21.124], [0.018, 5.834, 26.496], [3.514, 3.027, 26.443], [8.765, 5.512, 24.686], [0.015, 8.274, 26.445], [5.263, 2.988, 24.486], [7.011, 3.026, 26.442], [7.014, 8.277, 26.447], [3.516, 0.587, 26.496], [3.518, 9.565, 22.869], [9.092, 1.203, 20.551], [4.122, 9.752, 18.014], [3.515, 4.399, 24.971], [0.015, 9.649, 24.974], [3.521, 1.353, 16.919], [3.562, 1.743, 22.352], [0.015, 3.026, 26.441], [7.014, 0.587, 26.501], [1.765, 2.989, 24.487], [9.221, 2.376, 18.002], [1.732, 4.167, 20.946], [3.515, 5.836, 26.499], [9.082, 6.354, 21.907], [8.764, 8.238, 24.49], [5.267, 0.263, 24.682], [8.821, 2.736, 22.38], [3.461, 4.213, 22.883], [5.264, 5.513, 24.683], [6.729, 7.092, 22.228], [7.014, 9.649, 24.976], [0.785, 1.359, 16.273], [1.766, 6.984, 26.07], [7.64, 2.375, 19.477], [6.693, 9.391, 17.54], [5.531, 0.453, 16.885], [8.764, 0.262, 24.687], [8.841, 0.203, 16.272], [5.265, 1.734, 26.07], [8.911, 3.912, 20.733], [8.764, 1.735, 26.071], [5.264, 6.984, 26.072], [7.013, 5.838, 26.496], [3.655, 5.85, 19.486], [4.889, 4.36, 19.05], [6.418, 1.57, 18.241], [0.015, 0.587, 26.497], [1.766, 1.736, 26.07], [10.434, 4.045, 22.84], [10.45, 9.087, 22.87], [1.867, 8.462, 22.413], [7.013, 4.4, 24.971], [6.912, 2.082, 21.393], [0.016, 4.4, 24.971], [3.65, 7.121, 22.569], [6.854, 4.192, 19.302], [1.293, 1.89, 19.751], [8.588, 8.293, 22.286], [1.767, 5.514, 24.68], [0.015, 5.322, 20.929], [3.511, 8.278, 26.442], [8.764, 2.988, 24.488], [3.214, 5.606, 21.397], [6.299, 9.885, 15.23], [8.782, 7.93, 17.376], [3.162, 3.006, 16.489], [7.466, 8.456, 16.119], [4.534, 3.981, 17.058], [6.513, 7.13, 15.85], [4.684, 8.381, 20.351], [0.374, 0.686, 20.447], [7.856, 3.984, 12.508], [7.289, 6.726, 19.557], [7.21, 4.096, 22.842], [9.972, 0.978, 17.241], [1.423, 9.825, 20.861], [4.406, 2.881, 20.147], [8.289, 5.398, 15.027], [6.083, 0.808, 13.912], [3.934, 8.175, 18.715], [8.993, 8.724, 20.355], [10.033, 6.246, 19.267], [4.613, 0.163, 13.169], [4.626, 7.152, 17.575], [10.302, 3.597, 14.633], [2.269, 7.996, 18.774], [8.784, 7.483, 19.091], [0.279, 1.494, 22.242], [5.283, 4.953, 21.249], [4.573, 10.087, 10.513], [1.853, 3.566, 17.38], [6.03, 2.344, 12.473], [9.801, 5.174, 14.34], [10.455, 10.436, 18.583], [0.378, 6.175, 15.146], [5.64, 1.746, 15.326]]}, "structure_after_r2SCAN": {"cell_angstrom": [10.5, 10.5, 32.0], "elements": "Si O O O O O O O O O Si Si O Si O O O O O Si O O Si Si Si O O Si O O O O O Si Si Si Si O O O Si O Si O O Si O Si O O O O O O O Si Si O O Si O Si Si O O Si O O O O O Si Hf Hf O Hf Hf O O O Hf O Hf O O O O O O O O O O O Hf Hf O O O O O O O O O O O Hf O O O Hf O Hf Hf O Hf O O Hf O Hf Hf O O Hf O O Hf O O Hf Hf O Hf O O O Hf O Hf O O Hf O O Tc Tc O O O Tc O O O Tc O O O Ge Tc O O O O O O Ge O O O O O Tc O O O", "tags": "010010000000111110100001100110100011110101010110101010110010011000011110111212122212222222211122112221121221121212111212122211122111212111121221111111111111111111111111111111111", "positions_angstrom": [[1.001, 0.464, 6.497], [0.598, 7.839, 12.276], [0.733, 9.462, 5.87], [10.414, 1.648, 6.155], [2.244, 4.231, 14.668], [9.079, 9.995, 8.834], [3.467, 5.588, 7.709], [7.79, 6.24, 5.509], [2.524, 7.428, 5.884], [0.857, 7.606, 7.822], [3.625, 1.691, 6.961], [9.263, 5.832, 6.092], [9.501, 2.227, 12.464], [4.319, 9.606, 11.99], [7.592, 0.947, 13.066], [5.766, 4.554, 10.932], [7.278, 6.569, 11.826], [1.061, 4.887, 8.058], [0.756, 0.154, 12.471], [0.24, 6.236, 8.452], [2.949, 3.075, 7.447], [9.174, 3.035, 8.188], [0.988, 7.881, 6.219], [7.274, 5.035, 11.314], [2.342, 3.971, 11.447], [4.939, 6.402, 5.561], [7.831, 2.153, 6.131], [0.268, 1.569, 11.778], [0.142, 6.381, 10.071], [4.55, 7.909, 7.641], [4.831, 2.15, 10.129], [6.599, 3.22, 8.188], [0.977, 0.293, 8.103], [2.572, 4.368, 8.321], [7.881, 2.359, 12.14], [0.058, 10.424, 9.345], [0.481, 6.348, 11.657], [7.457, 8.988, 10.684], [10.41, 6.859, 5.499], [5.412, 8.434, 12.296], [3.802, 6.824, 6.676], [7.781, 2.358, 10.464], [9.294, 2.764, 6.565], [8.086, 4.827, 9.911], [5.089, 1.95, 6.293], [6.453, 7.822, 11.22], [2.749, 4.095, 9.881], [7.906, 3.385, 9.166], [1.387, 2.729, 11.762], [3.947, 0.714, 8.194], [8.219, 9.14, 14.759], [9.305, 6.053, 7.716], [10.409, 1.244, 10.242], [6.349, 5.993, 7.671], [1.788, 5.42, 11.906], [5.041, 3.18, 11.348], [7.565, 9.588, 9.165], [6.233, 4.165, 5.734], [2.818, 9.05, 12.118], [6.339, 5.727, 6.064], [6.504, 0.295, 8.939], [4.991, 0.699, 9.422], [1.252, 9.249, 11.793], [2.498, 0.951, 6.049], [7.126, 8.416, 8.146], [6.422, 2.822, 6.602], [9.533, 4.225, 5.839], [9.811, 5.621, 12.535], [5.631, 7.231, 9.952], [3.72, 3.577, 12.174], [0.869, 9.332, 10.222], [5.906, 7.376, 8.376], [1.48, 3.612, 22.235], [4.68, 3.808, 21.808], [0.959, 7.51, 21.417], [8.32, 7.808, 25.885], [4.822, 9.344, 22.171], [1.316, 9.063, 24.301], [6.575, 10.405, 22.638], [1.319, 1.088, 24.495], [3.068, 10.475, 24.784], [4.818, 9.063, 24.303], [6.822, 6.383, 20.879], [-0.428, 6.659, 26.308], [3.068, 3.852, 26.256], [8.319, 6.336, 24.499], [-0.431, 9.098, 26.257], [4.817, 3.812, 24.299], [6.565, 3.851, 26.255], [6.568, 9.101, 26.26], [3.07, 1.412, 26.309], [3.055, 10.411, 22.676], [8.654, 2.144, 20.336], [3.727, 10.772, 17.792], [3.069, 5.223, 24.784], [-0.431, 10.473, 24.787], [3.316, 2.269, 16.383], [3.116, 2.596, 22.1], [-0.431, 3.85, 26.254], [6.568, 1.411, 26.314], [1.319, 3.813, 24.299], [8.847, 3.362, 17.768], [1.281, 4.969, 20.733], [3.069, 6.661, 26.312], [8.638, 7.207, 21.742], [8.318, 9.063, 24.303], [4.821, 1.087, 24.495], [8.27, 3.646, 22.178], [3.008, 5.058, 22.672], [4.818, 6.337, 24.496], [6.282, 7.973, 22.044], [6.568, 10.474, 24.789], [0.478, 2.04, 16.122], [1.32, 7.808, 25.883], [7.232, 3.344, 19.195], [6.469, 10.265, 17.487], [5.305, 1.209, 16.671], [8.318, 1.087, 24.5], [8.371, 1.18, 15.972], [4.819, 2.558, 25.883], [8.431, 4.82, 20.53], [8.318, 2.559, 25.884], [4.818, 7.808, 25.885], [6.567, 6.662, 26.309], [3.211, 6.666, 19.256], [4.44, 5.223, 18.762], [6.015, 2.518, 17.979], [-0.431, 1.411, 26.31], [1.32, 2.56, 25.882], [9.98, 4.818, 22.636], [10.029, 9.951, 22.706], [1.426, 9.282, 22.227], [6.567, 5.224, 24.784], [6.459, 2.993, 21.114], [-0.43, 5.224, 24.784], [3.251, 8.021, 22.207], [6.412, 5.15, 19.045], [0.885, 2.592, 19.512], [8.163, 9.121, 22.152], [1.321, 6.338, 24.493], [-0.425, 6.151, 20.77], [3.065, 9.102, 26.254], [8.318, 3.812, 24.301], [2.775, 6.433, 21.148], [5.909, 10.252, 15.138], [8.68, 8.994, 17.329], [2.743, 3.894, 16.22], [7.22, 9.153, 16.104], [4.103, 4.914, 16.755], [6.499, 7.627, 16.242], [4.468, 9.374, 20.109], [-0.126, 1.473, 20.214], [7.843, 4.046, 12.493], [7.022, 7.704, 19.413], [6.765, 4.953, 22.646], [9.511, 1.955, 16.922], [0.914, 10.617, 20.606], [3.966, 3.76, 19.891], [7.715, 5.823, 14.639], [5.951, 1.086, 13.699], [3.61, 9.211, 18.543], [8.736, 9.692, 20.268], [9.723, 7.172, 19.156], [4.513, 0.341, 13.008], [4.214, 8.121, 17.426], [9.34, 3.645, 14.889], [1.965, 8.986, 18.788], [8.534, 8.461, 18.983], [-0.074, 2.213, 21.942], [4.849, 5.807, 21.036], [4.528, 10.056, 10.455], [1.509, 4.227, 17.308], [6.033, 2.457, 12.395], [9.227, 5.229, 14.265], [9.814, 11.414, 18.351], [-0.198, 6.136, 15.18], [5.637, 2.203, 15.023]]}, "run_times": ["melt and quench of 2 cells with the learned potential PET-MAD, 64 runs (177 atoms): 2,318 to 9,558 s each on 4 vCPUs (AMD EPYC, Intel Xeon).", "r²SCAN relaxation, 124 runs (177 atoms): 171 to 2,116 s each on 16 vCPUs (AMD EPYC, Intel Xeon).", "HSE06 single point, 3 runs (177 atoms): 938 to 993 s each on 16 vCPUs (AMD EPYC)."]}